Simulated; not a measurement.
{"material": "amorphous Lu₀.₆Hf₀.₄O₁.₇ on GaN", "family": "amorphous insulators on GaN and silicon carbide", "design": {"channel": "GaN", "host": "Lu", "guest": "Hf", "share": 0.4, "nitrogen": 0}, "what": "one periodic stack of partly crystallised Lu₀.₆Hf₀.₄O₁.₇ and GaN(0001), with two interfaces", "formula": "Ga120Hf16Lu24H18N120O77", "method": "Quenched from the melt with the learned potential PET-MAD, and partly relaxed in r²SCAN with the channel's inner planes held. The barriers use this stack's line-up, HSE06 edges for the channel, and dielectric-dependent PBE0 edges for the vibrating glass. The channel is two mirrored halves, whose backs are capped with hydrogen and face each other across a gap.", "check_against_measurements": {"summary": "Barriers for holes were compared with 18 photoemission values from three groups, mostly of simple oxides on GaN. A change of insulator within one group's values was 0.63 eV off, against 1.03 eV for predicting no change, but among the metal oxides alone it was hardly better than predicting no change. Barriers for electrons failed the same check (1.6 eV off, no better than no change), and oxynitrides, the interface's own dipole and the other properties are unchecked.", "properties": {"barrier for holes": {"bar": "missed, with an error in a change of 0.63 eV, where 0.5 was allowed and predicting no change gives 1.03", "least_change_taken_as_resolved": "0.65 eV"}}, "failed": {"barrier for electrons": "an error in a change of 1.63 eV, against a bar of 0.50 and 1.60 for predicting no change"}}, "known_limit": "Against 12 measured cases on GaN and SiC, ten of this method's conduction edges were within about 0.8 eV, as often high as low. MgO's was about 3 eV too low, and that of an oxide of Al and Ti 1.5 eV too high. So a change in the barrier for electrons between insulators was no better than predicting none.", "caveats": ["By our own rule, a cell is partly crystallised if its cations' strongest Bragg peak is over half a perfect crystal's. Glassy ones have 0.15 to 0.4 of it, and some lie between.", "The hybrid's gaps of these glasses can miss those of real films by about 2 eV either way. Silica's is 9.9 eV against a measured 8.9 (Afanas'ev and Stesmans, 2000), and MgO's barriers on GaN are 2.3 eV for holes and 0.1 for electrons, against a measured 1.2 and 2.8 (Supardan and colleagues, 2019)."], "quench_ps": 13.8, "partly_crystallised": true, "strongest_bragg_peak_of_the_cations": 0.605, "barriers_ev": {"electrons": 1.794, "holes": 1.056}, "r2scan_gap_at_one_k_point_ev": 2.018, "largest_force_left_ev_angstrom": 0.086, "structure_from_learned_potential": {"lattice_angstrom": [[9.567, 5.524, 0.0], [-9.567, 5.524, 0.0], [0.0, 0.0, 44.859]], "sites_fractional": [["Ga", 0.9953, 0.505, 0.6267], ["Ga", 0.1581, 0.8343, 0.6243], ["Ga", 0.9994, 0.0075, 0.6243], ["Ga", 0.1668, 0.3402, 0.6247], ["Ga", 0.3267, 0.6703, 0.6228], ["Ga", 0.3297, 0.1706, 0.6242], ["Ga", 0.4962, 0.5036, 0.6224], ["Ga", 0.6678, 0.8402, 0.6248], ["Ga", 0.4953, 0.0046, 0.6237], ["Ga", 0.6626, 0.3383, 0.6256], ["Ga", 0.8281, 0.672, 0.6259], ["Ga", 0.8322, 0.1729, 0.6269], ["N", 0.1585, 0.668, 0.6102], ["N", 0.3271, 0.0012, 0.6108], ["N", 0.166, 0.1729, 0.6102], ["N", 0.3312, 0.5061, 0.6096], ["N", 0.4982, 0.8381, 0.6112], ["N", 0.4975, 0.3358, 0.6104], ["N", 0.6647, 0.6723, 0.6106], ["N", 0.8332, 0.0091, 0.6108], ["N", 0.6642, 0.1715, 0.6118], ["N", 0.8285, 0.5047, 0.6119], ["N", 0.9936, 0.8364, 0.611], ["N", 0.9973, 0.339, 0.6123], ["Ga", 0.1648, 0.6662, 0.5671], ["Ga", 0.3323, 0.9999, 0.5672], ["Ga", 0.1666, 0.1675, 0.5671], ["Ga", 0.3327, 0.5003, 0.5667], ["Ga", 0.5003, 0.8339, 0.5673], ["Ga", 0.5, 0.3332, 0.567], ["Ga", 0.6673, 0.6678, 0.5672], ["Ga", 0.8336, 0.0017, 0.5675], ["Ga", 0.6672, 0.1676, 0.5678], ["Ga", 0.833, 0.5008, 0.5679], ["Ga", 0.9989, 0.8335, 0.5674], ["Ga", 0.9994, 0.334, 0.5681], ["N", 0.0, 0.5, 0.5533], ["N", 0.1667, 0.8333, 0.5533], ["N", 0.0, 0.0, 0.5533], ["N", 0.1667, 0.3333, 0.5533], ["N", 0.3333, 0.6667, 0.5533], ["N", 0.3333, 0.1667, 0.5533], ["N", 0.5, 0.5, 0.5533], ["N", 0.6667, 0.8333, 0.5533], ["N", 0.5, 0.0, 0.5533], ["N", 0.6667, 0.3333, 0.5533], ["N", 0.8333, 0.6667, 0.5533], ["N", 0.8333, 0.1667, 0.5533], ["Ga", 0.0, 0.5, 0.5097], ["Ga", 0.1667, 0.8333, 0.5097], ["Ga", 0.0, 0.0, 0.5097], ["Ga", 0.1667, 0.3333, 0.5097], ["Ga", 0.3333, 0.6667, 0.5097], ["Ga", 0.3333, 0.1667, 0.5097], ["Ga", 0.5, 0.5, 0.5097], ["Ga", 0.6667, 0.8333, 0.5097], ["Ga", 0.5, 0.0, 0.5097], ["Ga", 0.6667, 0.3333, 0.5097], ["Ga", 0.8333, 0.6667, 0.5097], ["Ga", 0.8333, 0.1667, 0.5097], ["N", 0.1667, 0.6667, 0.4954], ["N", 0.3333, 1.0, 0.4954], ["N", 0.1667, 0.1667, 0.4954], ["N", 0.3333, 0.5, 0.4954], ["N", 0.5, 0.8333, 0.4954], ["N", 0.5, 0.3333, 0.4954], ["N", 0.6667, 0.6667, 0.4954], ["N", 0.8333, 1.0, 0.4954], ["N", 0.6667, 0.1667, 0.4954], ["N", 0.8333, 0.5, 0.4954], ["N", 0.0, 0.8333, 0.4954], ["N", 1.0, 0.3333, 0.4954], ["Ga", 0.1667, 0.6667, 0.4518], ["Ga", 0.3333, 1.0, 0.4518], ["Ga", 0.1667, 0.1667, 0.4518], ["Ga", 0.3333, 0.5, 0.4518], ["Ga", 0.5, 0.8333, 0.4518], ["Ga", 0.5, 0.3333, 0.4518], ["Ga", 0.6667, 0.6667, 0.4518], ["Ga", 0.8333, 1.0, 0.4518], ["Ga", 0.6667, 0.1667, 0.4518], ["Ga", 0.8333, 0.5, 0.4518], ["Ga", 0.0, 0.8333, 0.4518], ["Ga", 1.0, 0.3333, 0.4518], ["N", 0.0, 0.5, 0.4375], ["N", 0.1667, 0.8333, 0.4375], ["N", 0.0, 0.0, 0.4375], ["N", 0.1667, 0.3333, 0.4375], ["N", 0.3333, 0.6667, 0.4375], ["N", 0.3333, 0.1667, 0.4375], ["N", 0.5, 0.5, 0.4375], ["N", 0.6667, 0.8333, 0.4375], ["N", 0.5, 0.0, 0.4375], ["N", 0.6667, 0.3333, 0.4375], ["N", 0.8333, 0.6667, 0.4375], ["N", 0.8333, 0.1667, 0.4375], ["Ga", 0.0, 0.5, 0.3939], ["Ga", 0.1667, 0.8333, 0.3939], ["Ga", 0.0, 0.0, 0.3939], ["Ga", 0.1667, 0.3333, 0.3939], ["Ga", 0.3333, 0.6667, 0.3939], ["Ga", 0.3333, 0.1667, 0.3939], ["Ga", 0.5, 0.5, 0.3939], ["Ga", 0.6667, 0.8333, 0.3939], ["Ga", 0.5, 0.0, 0.3939], ["Ga", 0.6667, 0.3333, 0.3939], ["Ga", 0.8333, 0.6667, 0.3939], ["Ga", 0.8333, 0.1667, 0.3939], ["N", 0.1667, 0.6667, 0.3796], ["N", 0.3333, 1.0, 0.3796], ["N", 0.1667, 0.1667, 0.3796], ["N", 0.3333, 0.5, 0.3796], ["N", 0.5, 0.8333, 0.3796], ["N", 0.5, 0.3333, 0.3796], ["N", 0.6667, 0.6667, 0.3796], ["N", 0.8333, 1.0, 0.3796], ["N", 0.6667, 0.1667, 0.3796], ["N", 0.8333, 0.5, 0.3796], ["N", 0.0, 0.8333, 0.3796], ["N", 1.0, 0.3333, 0.3796], ["H", 0.3333, 1.0, 0.3569], ["H", 0.1667, 0.1667, 0.3569], ["H", 0.3333, 0.5, 0.3569], ["H", 0.5, 0.8333, 0.3569], ["H", 0.6667, 0.6667, 0.3569], ["H", 0.6667, 0.1667, 0.3569], ["H", 0.8333, 0.5, 0.3569], ["H", 0.0, 0.8333, 0.3569], ["H", 1.0, 0.3333, 0.3569], ["Ga", 0.0063, 0.4998, 0.0006], ["Ga", 0.1781, 0.8351, 0.0033], ["Ga", 0.0032, 0.993, 0.0004], ["Ga", 0.1714, 0.3333, 0.998], ["Ga", 0.3409, 0.6685, 0.0007], ["Ga", 0.3393, 0.1649, 0.9998], ["Ga", 0.5065, 0.4994, 0.998], ["Ga", 0.6708, 0.8307, 0.0004], ["Ga", 0.5074, 0.0007, 0.9994], ["Ga", 0.6735, 0.3312, 0.9992], ["Ga", 0.8361, 0.6642, 0.0014], ["Ga", 0.8383, 0.1662, 0.9995], ["N", 0.1717, 0.6634, 0.0153], ["N", 0.3439, 0.0042, 0.0154], ["N", 0.1704, 0.1662, 0.013], ["N", 0.3388, 0.4972, 0.0131], ["N", 0.5061, 0.8342, 0.0145], ["N", 0.5065, 0.3335, 0.0131], ["N", 0.6691, 0.6643, 0.0147], ["N", 0.8383, 0.9991, 0.0136], ["N", 0.6728, 0.1667, 0.0144], ["N", 0.8383, 0.498, 0.014], ["N", 0.0047, 0.8292, 0.0153], ["N", 0.0057, 0.3319, 0.0138], ["Ga", 0.1671, 0.6657, 0.0584], ["Ga", 0.3356, 0.0015, 0.0584], ["Ga", 0.1674, 0.1671, 0.0572], ["Ga", 0.3341, 0.4991, 0.0572], ["Ga", 0.5008, 0.8338, 0.0579], ["Ga", 0.5012, 0.3338, 0.0572], ["Ga", 0.6663, 0.666, 0.058], ["Ga", 0.8339, 0.0001, 0.0576], ["Ga", 0.6673, 0.1667, 0.0577], ["Ga", 0.8338, 0.4994, 0.0578], ["Ga", 0.0003, 0.8329, 0.0584], ["Ga", 0.0009, 0.3328, 0.0576], ["N", 0.0, 0.5, 0.0722], ["N", 0.1667, 0.8333, 0.0722], ["N", 0.0, 0.0, 0.0722], ["N", 0.1667, 0.3333, 0.0722], ["N", 0.3333, 0.6667, 0.0722], ["N", 0.3333, 0.1667, 0.0722], ["N", 0.5, 0.5, 0.0722], ["N", 0.6667, 0.8333, 0.0722], ["N", 0.5, 0.0, 0.0722], ["N", 0.6667, 0.3333, 0.0722], ["N", 0.8333, 0.6667, 0.0722], ["N", 0.8333, 0.1667, 0.0722], ["Ga", 0.0, 0.5, 0.1158], ["Ga", 0.1667, 0.8333, 0.1158], ["Ga", 0.0, 0.0, 0.1158], ["Ga", 0.1667, 0.3333, 0.1158], ["Ga", 0.3333, 0.6667, 0.1158], ["Ga", 0.3333, 0.1667, 0.1158], ["Ga", 0.5, 0.5, 0.1158], ["Ga", 0.6667, 0.8333, 0.1158], ["Ga", 0.5, 0.0, 0.1158], ["Ga", 0.6667, 0.3333, 0.1158], ["Ga", 0.8333, 0.6667, 0.1158], ["Ga", 0.8333, 0.1667, 0.1158], ["N", 0.1667, 0.6667, 0.1301], ["N", 0.3333, 1.0, 0.1301], ["N", 0.1667, 0.1667, 0.1301], ["N", 0.3333, 0.5, 0.1301], ["N", 0.5, 0.8333, 0.1301], ["N", 0.5, 0.3333, 0.1301], ["N", 0.6667, 0.6667, 0.1301], ["N", 0.8333, 1.0, 0.1301], ["N", 0.6667, 0.1667, 0.1301], ["N", 0.8333, 0.5, 0.1301], ["N", 0.0, 0.8333, 0.1301], ["N", 1.0, 0.3333, 0.1301], ["Ga", 0.1667, 0.6667, 0.1737], ["Ga", 0.3333, 1.0, 0.1737], ["Ga", 0.1667, 0.1667, 0.1737], ["Ga", 0.3333, 0.5, 0.1737], ["Ga", 0.5, 0.8333, 0.1737], ["Ga", 0.5, 0.3333, 0.1737], ["Ga", 0.6667, 0.6667, 0.1737], ["Ga", 0.8333, 1.0, 0.1737], ["Ga", 0.6667, 0.1667, 0.1737], ["Ga", 0.8333, 0.5, 0.1737], ["Ga", 0.0, 0.8333, 0.1737], ["Ga", 1.0, 0.3333, 0.1737], ["N", 0.0, 0.5, 0.188], ["N", 0.1667, 0.8333, 0.188], ["N", 0.0, 0.0, 0.188], ["N", 0.1667, 0.3333, 0.188], ["N", 0.3333, 0.6667, 0.188], ["N", 0.3333, 0.1667, 0.188], ["N", 0.5, 0.5, 0.188], ["N", 0.6667, 0.8333, 0.188], ["N", 0.5, 0.0, 0.188], ["N", 0.6667, 0.3333, 0.188], ["N", 0.8333, 0.6667, 0.188], ["N", 0.8333, 0.1667, 0.188], ["Ga", 0.0, 0.5, 0.2316], ["Ga", 0.1667, 0.8333, 0.2316], ["Ga", 0.0, 0.0, 0.2316], ["Ga", 0.1667, 0.3333, 0.2316], ["Ga", 0.3333, 0.6667, 0.2316], ["Ga", 0.3333, 0.1667, 0.2316], ["Ga", 0.5, 0.5, 0.2316], ["Ga", 0.6667, 0.8333, 0.2316], ["Ga", 0.5, 0.0, 0.2316], ["Ga", 0.6667, 0.3333, 0.2316], ["Ga", 0.8333, 0.6667, 0.2316], ["Ga", 0.8333, 0.1667, 0.2316], ["N", 0.1667, 0.6667, 0.2459], ["N", 0.3333, 1.0, 0.2459], ["N", 0.1667, 0.1667, 0.2459], ["N", 0.3333, 0.5, 0.2459], ["N", 0.5, 0.8333, 0.2459], ["N", 0.5, 0.3333, 0.2459], ["N", 0.6667, 0.6667, 0.2459], ["N", 0.8333, 1.0, 0.2459], ["N", 0.6667, 0.1667, 0.2459], ["N", 0.8333, 0.5, 0.2459], ["N", 0.0, 0.8333, 0.2459], ["N", 1.0, 0.3333, 0.2459], ["H", 0.3333, 1.0, 0.2686], ["H", 0.1667, 0.1667, 0.2686], ["H", 0.3333, 0.5, 0.2686], ["H", 0.5, 0.8333, 0.2686], ["H", 0.6667, 0.6667, 0.2686], ["H", 0.6667, 0.1667, 0.2686], ["H", 0.8333, 0.5, 0.2686], ["H", 0.0, 0.8333, 0.2686], ["H", 1.0, 0.3333, 0.2686], ["Lu", 0.4163, 0.4409, 0.7533], ["O", 0.3316, 0.3305, 0.7934], ["O", 0.5361, 0.5058, 0.9563], ["O", 0.6958, 0.8693, 0.6649], ["Hf", 0.2392, 0.4126, 0.8188], ["Lu", 0.0731, 0.8181, 0.8157], ["O", 0.6013, 0.5205, 0.8989], ["O", 0.8341, 0.1717, 0.9579], ["Lu", 0.5542, 0.7904, 0.7495], ["O", 0.4899, 0.3444, 0.7153], ["O", 0.7624, 0.7127, 0.8513], ["O", 0.6141, 0.5756, 0.7747], ["O", 0.4603, 0.8113, 0.7088], ["O", 0.4967, 0.5094, 0.6633], ["Hf", 0.1374, 0.6067, 0.8727], ["O", 0.4261, 0.5651, 0.8364], ["O", 0.792, 0.4929, 0.7172], ["O", 0.019, 0.0714, 0.7251], ["O", 0.108, 0.4106, 0.786], ["Lu", 0.5188, 0.3185, 0.9299], ["O", 0.0037, 0.0848, 0.903], ["O", 0.2095, 0.8447, 0.9636], ["O", 0.1208, 0.9377, 0.7729], ["O", 0.7753, 0.1713, 0.9014], ["O", 0.0612, 0.9298, 0.8533], ["O", 0.9711, 0.103, 0.789], ["O", 0.5501, 0.612, 0.7172], ["Hf", 0.6378, 0.5244, 0.6937], ["O", 0.3296, 0.006, 0.7128], ["Hf", 0.2873, 0.9448, 0.757], ["Lu", 0.9799, 0.233, 0.8726], ["O", 0.7566, 0.4005, 0.9], ["O", 0.9618, 0.5046, 0.6679], ["O", 0.527, 0.004, 0.9585], ["Lu", 0.2699, 0.1013, 0.8706], ["O", 0.7443, 0.9412, 0.7255], ["O", 0.0147, 0.0225, 0.6648], ["Hf", 0.8475, 0.3323, 0.9326], ["O", 0.7072, 0.8677, 0.7845], ["O", 0.3247, 0.5775, 0.895], ["O", 0.1799, 0.9809, 0.9123], ["O", 0.8361, 0.67, 0.9599], ["O", 0.238, 0.7859, 0.7887], ["Lu", 0.6497, 0.9964, 0.692], ["Hf", 0.7951, 0.5774, 0.7642], ["Hf", 0.4812, 0.1851, 0.6936], ["O", 0.0226, 0.9758, 0.9598], ["O", 0.303, 0.6718, 0.6636], ["Hf", 0.7855, 0.562, 0.8715], ["O", 0.6489, 0.3417, 0.6679], ["O", 0.9645, 0.5711, 0.7795], ["O", 0.4559, 0.2958, 0.854], ["O", 0.6798, 0.8227, 0.9589], ["O", 0.1416, 0.8124, 0.6655], ["O", 0.1926, 0.2806, 0.8524], ["Lu", 0.4009, 0.4326, 0.8766], ["O", 0.8736, 0.7473, 0.7293], ["Lu", 0.3592, 0.9502, 0.9285], ["Lu", 0.1717, 0.1895, 0.6918], ["Lu", 0.9825, 0.6762, 0.6974], ["O", 0.5879, 0.1262, 0.8126], ["Lu", 0.0369, 0.7921, 0.9375], ["O", 0.4948, 0.906, 0.9012], ["O", 0.1627, 0.6939, 0.9137], ["O", 0.1908, 0.3562, 0.665], ["O", 0.2392, 0.3654, 0.7235], ["O", 0.8673, 0.7416, 0.794], ["O", 0.4693, 0.1391, 0.8988], ["O", 0.651, 0.1812, 0.7175], ["O", 0.8144, 0.6776, 0.6688], ["Lu", 0.8986, 0.4048, 0.8132], ["Hf", 0.8985, 0.9017, 0.8769], ["O", 0.8221, 0.2219, 0.7766], ["Lu", 0.781, 0.0558, 0.8127], ["Hf", 0.6269, 0.1703, 0.7662], ["Lu", 0.9206, 0.9249, 0.7646], ["O", 0.0316, 0.4164, 0.9023], ["O", 0.4229, 0.1446, 0.765], ["Hf", 0.8412, 0.3477, 0.6964], ["O", 0.0131, 0.4867, 0.9584], ["O", 0.3112, 0.2692, 0.9067], ["Hf", 0.4881, 0.7656, 0.8753], ["O", 0.8704, 0.7288, 0.9041], ["O", 0.6895, 0.3313, 0.9574], ["Lu", 0.655, 0.225, 0.8687], ["O", 0.3415, 0.1698, 0.9581], ["O", 0.4931, 0.9483, 0.7655], ["O", 0.6741, 0.8108, 0.8997], ["O", 0.5782, 0.8611, 0.8362], ["Lu", 0.42, 0.908, 0.8175], ["O", 0.3349, 0.1746, 0.6656], ["O", 0.866, 0.0224, 0.8511], ["Lu", 0.4625, 0.2445, 0.81], ["Lu", 0.6429, 0.6989, 0.8141], ["Lu", 0.347, 0.5366, 0.6902], ["Hf", 0.6885, 0.6742, 0.9337], ["Lu", 0.16, 0.5949, 0.7612], ["O", 0.4795, 0.0085, 0.6662], ["Lu", 0.8597, 0.8896, 0.6953], ["O", 0.3644, 0.6067, 0.763], ["O", 0.6765, 0.3691, 0.7771], ["O", 0.1713, 0.3342, 0.9544], ["Lu", 0.6783, 0.9856, 0.9317], ["O", 0.31, 0.7594, 0.854], ["O", 0.0936, 0.4537, 0.8419], ["Hf", 0.1575, 0.1445, 0.9359], ["O", 0.8166, 0.1878, 0.6686], ["O", 0.7323, 0.4176, 0.8393], ["O", 0.3422, 0.6615, 0.96], ["O", 0.8291, 0.2325, 0.8424], ["Hf", 0.1957, 0.5293, 0.9353], ["O", 0.9903, 0.6351, 0.8527], ["O", 0.989, 0.3948, 0.7251], ["Hf", 0.3119, 0.8328, 0.6889], ["O", 0.1753, 0.7391, 0.7243], ["O", 0.3153, 0.025, 0.8274], ["Lu", 0.0183, 0.246, 0.7535]]}, "structure_after_r2scan": {"lattice_angstrom": [[9.567, 5.524, 0.0], [-9.567, 5.524, 0.0], [0.0, 0.0, 44.859]], "sites_fractional": [["Ga", 0.9939, 0.503, 0.6272], ["Ga", 0.1562, 0.8323, 0.6248], ["Ga", 0.9977, 0.0059, 0.6247], ["Ga", 0.1654, 0.3385, 0.6252], ["Ga", 0.325, 0.6683, 0.6233], ["Ga", 0.3281, 0.1687, 0.6246], ["Ga", 0.495, 0.5019, 0.6231], ["Ga", 0.6666, 0.8379, 0.625], ["Ga", 0.4935, 0.0026, 0.624], ["Ga", 0.6612, 0.3364, 0.6261], ["Ga", 0.8266, 0.67, 0.6265], ["Ga", 0.8308, 0.1709, 0.6271], ["N", 0.157, 0.6665, 0.6104], ["N", 0.3253, 0.9994, 0.611], ["N", 0.1647, 0.1714, 0.6105], ["N", 0.3303, 0.5046, 0.61], ["N", 0.4968, 0.8364, 0.6114], ["N", 0.4962, 0.3343, 0.6107], ["N", 0.6634, 0.67, 0.6108], ["N", 0.8317, 0.0073, 0.6109], ["N", 0.6628, 0.1699, 0.6119], ["N", 0.8274, 0.5031, 0.6121], ["N", 0.992, 0.8348, 0.6113], ["N", 0.9961, 0.3375, 0.6124], ["Ga", 0.1646, 0.6661, 0.5673], ["Ga", 0.332, 0.9997, 0.5674], ["Ga", 0.1665, 0.1674, 0.5674], ["Ga", 0.3327, 0.5002, 0.567], ["Ga", 0.5001, 0.8337, 0.5676], ["Ga", 0.4999, 0.3332, 0.5674], ["Ga", 0.6671, 0.6675, 0.5675], ["Ga", 0.8335, 0.0016, 0.5677], ["Ga", 0.6669, 0.1675, 0.568], ["Ga", 0.8328, 0.5007, 0.5682], ["Ga", 0.9986, 0.8332, 0.5677], ["Ga", 0.9993, 0.3339, 0.5684], ["N", 0.0, 0.5, 0.5533], ["N", 0.1667, 0.8333, 0.5533], ["N", 0.0, 0.0, 0.5533], ["N", 0.1667, 0.3333, 0.5533], ["N", 0.3333, 0.6667, 0.5533], ["N", 0.3333, 0.1667, 0.5533], ["N", 0.5, 0.5, 0.5533], ["N", 0.6667, 0.8333, 0.5533], ["N", 0.5, 0.0, 0.5533], ["N", 0.6667, 0.3333, 0.5533], ["N", 0.8333, 0.6667, 0.5533], ["N", 0.8333, 0.1667, 0.5533], ["Ga", 0.0, 0.5, 0.5097], ["Ga", 0.1667, 0.8333, 0.5097], ["Ga", 0.0, 0.0, 0.5097], ["Ga", 0.1667, 0.3333, 0.5097], ["Ga", 0.3333, 0.6667, 0.5097], ["Ga", 0.3333, 0.1667, 0.5097], ["Ga", 0.5, 0.5, 0.5097], ["Ga", 0.6667, 0.8333, 0.5097], ["Ga", 0.5, 0.0, 0.5097], ["Ga", 0.6667, 0.3333, 0.5097], ["Ga", 0.8333, 0.6667, 0.5097], ["Ga", 0.8333, 0.1667, 0.5097], ["N", 0.1667, 0.6667, 0.4954], ["N", 0.3333, 1.0, 0.4954], ["N", 0.1667, 0.1667, 0.4954], ["N", 0.3333, 0.5, 0.4954], ["N", 0.5, 0.8333, 0.4954], ["N", 0.5, 0.3333, 0.4954], ["N", 0.6667, 0.6667, 0.4954], ["N", 0.8333, 1.0, 0.4954], ["N", 0.6667, 0.1667, 0.4954], ["N", 0.8333, 0.5, 0.4954], ["N", 0.0, 0.8333, 0.4954], ["N", 1.0, 0.3333, 0.4954], ["Ga", 0.1667, 0.6667, 0.4518], ["Ga", 0.3333, 1.0, 0.4518], ["Ga", 0.1667, 0.1667, 0.4518], ["Ga", 0.3333, 0.5, 0.4518], ["Ga", 0.5, 0.8333, 0.4518], ["Ga", 0.5, 0.3333, 0.4518], ["Ga", 0.6667, 0.6667, 0.4518], ["Ga", 0.8333, 1.0, 0.4518], ["Ga", 0.6667, 0.1667, 0.4518], ["Ga", 0.8333, 0.5, 0.4518], ["Ga", 0.0, 0.8333, 0.4518], ["Ga", 1.0, 0.3333, 0.4518], ["N", 0.0, 0.5, 0.4375], ["N", 0.1667, 0.8333, 0.4375], ["N", 0.0, 0.0, 0.4375], ["N", 0.1667, 0.3333, 0.4375], ["N", 0.3333, 0.6667, 0.4375], ["N", 0.3333, 0.1667, 0.4375], ["N", 0.5, 0.5, 0.4375], ["N", 0.6667, 0.8333, 0.4375], ["N", 0.5, 0.0, 0.4375], ["N", 0.6667, 0.3333, 0.4375], ["N", 0.8333, 0.6667, 0.4375], ["N", 0.8333, 0.1667, 0.4375], ["Ga", 0.0, 0.5, 0.3939], ["Ga", 0.1667, 0.8333, 0.3939], ["Ga", 0.0, 0.0, 0.3939], ["Ga", 0.1667, 0.3333, 0.3939], ["Ga", 0.3333, 0.6667, 0.3939], ["Ga", 0.3333, 0.1667, 0.3939], ["Ga", 0.5, 0.5, 0.3939], ["Ga", 0.6667, 0.8333, 0.3939], ["Ga", 0.5, 0.0, 0.3939], ["Ga", 0.6667, 0.3333, 0.3939], ["Ga", 0.8333, 0.6667, 0.3939], ["Ga", 0.8333, 0.1667, 0.3939], ["N", 0.1667, 0.6667, 0.3796], ["N", 0.3333, 1.0, 0.3796], ["N", 0.1667, 0.1667, 0.3796], ["N", 0.3333, 0.5, 0.3796], ["N", 0.5, 0.8333, 0.3796], ["N", 0.5, 0.3333, 0.3796], ["N", 0.6667, 0.6667, 0.3796], ["N", 0.8333, 1.0, 0.3796], ["N", 0.6667, 0.1667, 0.3796], ["N", 0.8333, 0.5, 0.3796], ["N", 0.0, 0.8333, 0.3796], ["N", 1.0, 0.3333, 0.3796], ["H", 0.3333, 1.0, 0.3569], ["H", 0.1667, 0.1667, 0.3569], ["H", 0.3333, 0.5, 0.3569], ["H", 0.5, 0.8333, 0.3569], ["H", 0.6667, 0.6667, 0.3569], ["H", 0.6667, 0.1667, 0.3569], ["H", 0.8333, 0.5, 0.3569], ["H", 0.0, 0.8333, 0.3569], ["H", 1.0, 0.3333, 0.3569], ["Ga", 0.0051, 0.4976, 0.0006], ["Ga", 0.1766, 0.8331, 0.003], ["Ga", 0.0027, 0.991, 0.0006], ["Ga", 0.1701, 0.3306, 0.9983], ["Ga", 0.339, 0.666, 0.0008], ["Ga", 0.3377, 0.1629, 0.9999], ["Ga", 0.5057, 0.4977, 0.9984], ["Ga", 0.67, 0.8286, 0.0006], ["Ga", 0.5063, 0.9986, 0.9994], ["Ga", 0.6726, 0.3295, 0.9993], ["Ga", 0.8357, 0.6631, 0.0014], ["Ga", 0.837, 0.1641, 0.9996], ["N", 0.1704, 0.6616, 0.0154], ["N", 0.3429, 0.0022, 0.0153], ["N", 0.1695, 0.1642, 0.0134], ["N", 0.3378, 0.4952, 0.0133], ["N", 0.5051, 0.8319, 0.0145], ["N", 0.5056, 0.3315, 0.0133], ["N", 0.6688, 0.6627, 0.0149], ["N", 0.8376, 0.9972, 0.0137], ["N", 0.6718, 0.1648, 0.0145], ["N", 0.8376, 0.4966, 0.0141], ["N", 0.0042, 0.8275, 0.0155], ["N", 0.0047, 0.33, 0.0139], ["Ga", 0.1669, 0.6655, 0.0583], ["Ga", 0.3355, 0.0012, 0.0582], ["Ga", 0.1672, 0.167, 0.0572], ["Ga", 0.3339, 0.4988, 0.0571], ["Ga", 0.5006, 0.8336, 0.0578], ["Ga", 0.501, 0.3334, 0.0571], ["Ga", 0.6663, 0.6659, 0.058], ["Ga", 0.8338, 0.9999, 0.0575], ["Ga", 0.667, 0.1664, 0.0576], ["Ga", 0.8338, 0.4993, 0.0577], ["Ga", 0.0003, 0.8326, 0.0584], ["Ga", 0.0008, 0.3326, 0.0575], ["N", 0.0, 0.5, 0.0722], ["N", 0.1667, 0.8333, 0.0722], ["N", 0.0, 0.0, 0.0722], ["N", 0.1667, 0.3333, 0.0722], ["N", 0.3333, 0.6667, 0.0722], ["N", 0.3333, 0.1667, 0.0722], ["N", 0.5, 0.5, 0.0722], ["N", 0.6667, 0.8333, 0.0722], ["N", 0.5, 0.0, 0.0722], ["N", 0.6667, 0.3333, 0.0722], ["N", 0.8333, 0.6667, 0.0722], ["N", 0.8333, 0.1667, 0.0722], ["Ga", 0.0, 0.5, 0.1158], ["Ga", 0.1667, 0.8333, 0.1158], ["Ga", 0.0, 0.0, 0.1158], ["Ga", 0.1667, 0.3333, 0.1158], ["Ga", 0.3333, 0.6667, 0.1158], ["Ga", 0.3333, 0.1667, 0.1158], ["Ga", 0.5, 0.5, 0.1158], ["Ga", 0.6667, 0.8333, 0.1158], ["Ga", 0.5, 0.0, 0.1158], ["Ga", 0.6667, 0.3333, 0.1158], ["Ga", 0.8333, 0.6667, 0.1158], ["Ga", 0.8333, 0.1667, 0.1158], ["N", 0.1667, 0.6667, 0.1301], ["N", 0.3333, 1.0, 0.1301], ["N", 0.1667, 0.1667, 0.1301], ["N", 0.3333, 0.5, 0.1301], ["N", 0.5, 0.8333, 0.1301], ["N", 0.5, 0.3333, 0.1301], ["N", 0.6667, 0.6667, 0.1301], ["N", 0.8333, 1.0, 0.1301], ["N", 0.6667, 0.1667, 0.1301], ["N", 0.8333, 0.5, 0.1301], ["N", 0.0, 0.8333, 0.1301], ["N", 1.0, 0.3333, 0.1301], ["Ga", 0.1667, 0.6667, 0.1737], ["Ga", 0.3333, 1.0, 0.1737], ["Ga", 0.1667, 0.1667, 0.1737], ["Ga", 0.3333, 0.5, 0.1737], ["Ga", 0.5, 0.8333, 0.1737], ["Ga", 0.5, 0.3333, 0.1737], ["Ga", 0.6667, 0.6667, 0.1737], ["Ga", 0.8333, 1.0, 0.1737], ["Ga", 0.6667, 0.1667, 0.1737], ["Ga", 0.8333, 0.5, 0.1737], ["Ga", 0.0, 0.8333, 0.1737], ["Ga", 1.0, 0.3333, 0.1737], ["N", 0.0, 0.5, 0.188], ["N", 0.1667, 0.8333, 0.188], ["N", 0.0, 0.0, 0.188], ["N", 0.1667, 0.3333, 0.188], ["N", 0.3333, 0.6667, 0.188], ["N", 0.3333, 0.1667, 0.188], ["N", 0.5, 0.5, 0.188], ["N", 0.6667, 0.8333, 0.188], ["N", 0.5, 0.0, 0.188], ["N", 0.6667, 0.3333, 0.188], ["N", 0.8333, 0.6667, 0.188], ["N", 0.8333, 0.1667, 0.188], ["Ga", 0.0, 0.5, 0.2316], ["Ga", 0.1667, 0.8333, 0.2316], ["Ga", 0.0, 0.0, 0.2316], ["Ga", 0.1667, 0.3333, 0.2316], ["Ga", 0.3333, 0.6667, 0.2316], ["Ga", 0.3333, 0.1667, 0.2316], ["Ga", 0.5, 0.5, 0.2316], ["Ga", 0.6667, 0.8333, 0.2316], ["Ga", 0.5, 0.0, 0.2316], ["Ga", 0.6667, 0.3333, 0.2316], ["Ga", 0.8333, 0.6667, 0.2316], ["Ga", 0.8333, 0.1667, 0.2316], ["N", 0.1667, 0.6667, 0.2459], ["N", 0.3333, 1.0, 0.2459], ["N", 0.1667, 0.1667, 0.2459], ["N", 0.3333, 0.5, 0.2459], ["N", 0.5, 0.8333, 0.2459], ["N", 0.5, 0.3333, 0.2459], ["N", 0.6667, 0.6667, 0.2459], ["N", 0.8333, 1.0, 0.2459], ["N", 0.6667, 0.1667, 0.2459], ["N", 0.8333, 0.5, 0.2459], ["N", 0.0, 0.8333, 0.2459], ["N", 1.0, 0.3333, 0.2459], ["H", 0.3333, 1.0, 0.2686], ["H", 0.1667, 0.1667, 0.2686], ["H", 0.3333, 0.5, 0.2686], ["H", 0.5, 0.8333, 0.2686], ["H", 0.6667, 0.6667, 0.2686], ["H", 0.6667, 0.1667, 0.2686], ["H", 0.8333, 0.5, 0.2686], ["H", 0.0, 0.8333, 0.2686], ["H", 1.0, 0.3333, 0.2686], ["Lu", 0.4092, 0.4298, 0.7539], ["O", 0.3286, 0.3192, 0.7942], ["O", 0.5357, 0.5018, 0.9572], ["O", 0.6927, 0.8623, 0.6652], ["Hf", 0.2299, 0.395, 0.8192], ["Lu", 0.0634, 0.7976, 0.8154], ["O", 0.5953, 0.5103, 0.8996], ["O", 0.8299, 0.1651, 0.9583], ["Lu", 0.5495, 0.7849, 0.7492], ["O", 0.4872, 0.3381, 0.7161], ["O", 0.7504, 0.7001, 0.8516], ["O", 0.6067, 0.5482, 0.7769], ["O", 0.4565, 0.8065, 0.7087], ["O", 0.495, 0.5065, 0.664], ["Hf", 0.1303, 0.594, 0.8725], ["O", 0.4155, 0.5505, 0.8364], ["O", 0.7886, 0.4858, 0.7176], ["O", 0.0186, 0.0626, 0.7257], ["O", 0.1034, 0.4002, 0.786], ["Lu", 0.5153, 0.3119, 0.93], ["O", 0.9962, 0.0724, 0.9031], ["O", 0.2055, 0.8395, 0.9636], ["O", 0.1168, 0.9267, 0.7739], ["O", 0.7697, 0.1627, 0.9018], ["O", 0.053, 0.9155, 0.8527], ["O", 0.9673, 0.0942, 0.7897], ["O", 0.5478, 0.6059, 0.7184], ["Hf", 0.635, 0.5197, 0.6945], ["O", 0.3279, 0.0023, 0.7134], ["Hf", 0.2847, 0.9392, 0.7575], ["Lu", 0.9735, 0.2231, 0.8726], ["O", 0.7525, 0.3929, 0.9001], ["O", 0.9595, 0.499, 0.6684], ["O", 0.5229, 0.9967, 0.9587], ["Lu", 0.259, 0.0933, 0.8692], ["O", 0.7422, 0.939, 0.7254], ["O", 0.0109, 0.0202, 0.6651], ["Hf", 0.8438, 0.3251, 0.9327], ["O", 0.7018, 0.8546, 0.7843], ["O", 0.3216, 0.5693, 0.8956], ["O", 0.1764, 0.9745, 0.912], ["O", 0.8352, 0.6675, 0.9602], ["O", 0.2349, 0.7772, 0.7891], ["Lu", 0.6464, 0.9908, 0.6917], ["Hf", 0.7933, 0.5683, 0.7648], ["Hf", 0.4788, 0.1805, 0.6937], ["O", 0.0218, 0.971, 0.9604], ["O", 0.2996, 0.6675, 0.6639], ["Hf", 0.7785, 0.5515, 0.8713], ["O", 0.6465, 0.3376, 0.6684], ["O", 0.9653, 0.5696, 0.7814], ["O", 0.4512, 0.2864, 0.8548], ["O", 0.678, 0.8174, 0.9594], ["O", 0.1379, 0.8088, 0.6659], ["O", 0.1858, 0.2643, 0.8532], ["Lu", 0.3977, 0.4246, 0.8766], ["O", 0.8695, 0.7396, 0.7296], ["Lu", 0.3564, 0.9458, 0.9281], ["Lu", 0.169, 0.1851, 0.6921], ["Lu", 0.9799, 0.6693, 0.6977], ["O", 0.5879, 0.1151, 0.8122], ["Lu", 0.0342, 0.7823, 0.9362], ["O", 0.4893, 0.8978, 0.901], ["O", 0.1537, 0.6823, 0.9135], ["O", 0.1889, 0.3538, 0.6654], ["O", 0.2331, 0.3596, 0.7239], ["O", 0.8593, 0.7304, 0.7946], ["O", 0.4678, 0.1346, 0.9003], ["O", 0.6475, 0.1742, 0.7173], ["O", 0.8125, 0.6727, 0.6692], ["Lu", 0.8801, 0.3851, 0.8115], ["Hf", 0.8916, 0.8907, 0.8763], ["O", 0.8162, 0.2061, 0.7761], ["Lu", 0.7717, 0.0424, 0.8131], ["Hf", 0.6225, 0.1576, 0.7657], ["Lu", 0.918, 0.916, 0.7653], ["O", 0.0272, 0.405, 0.9029], ["O", 0.4218, 0.1384, 0.7662], ["Hf", 0.838, 0.3416, 0.6967], ["O", 0.009, 0.48, 0.9587], ["O", 0.3064, 0.2635, 0.9071], ["Hf", 0.4823, 0.7565, 0.8755], ["O", 0.8635, 0.7191, 0.9039], ["O", 0.6873, 0.3266, 0.9579], ["Lu", 0.6474, 0.2139, 0.8694], ["O", 0.3379, 0.1653, 0.9585], ["O", 0.4861, 0.9379, 0.7655], ["O", 0.6673, 0.8021, 0.9001], ["O", 0.5719, 0.8488, 0.836], ["Lu", 0.4141, 0.8988, 0.8179], ["O", 0.3321, 0.1708, 0.6659], ["O", 0.8574, 0.0121, 0.8515], ["Lu", 0.4739, 0.2468, 0.8107], ["Lu", 0.6324, 0.6843, 0.814], ["Lu", 0.3449, 0.5334, 0.6909], ["Hf", 0.685, 0.668, 0.9339], ["Lu", 0.1574, 0.5871, 0.7618], ["O", 0.4755, 0.0044, 0.6663], ["Lu", 0.8574, 0.8843, 0.6958], ["O", 0.3635, 0.6001, 0.7634], ["O", 0.688, 0.359, 0.7784], ["O", 0.1669, 0.3265, 0.9552], ["Lu", 0.6739, 0.978, 0.9314], ["O", 0.3033, 0.7485, 0.8544], ["O", 0.0873, 0.4384, 0.8426], ["Hf", 0.1524, 0.1361, 0.9354], ["O", 0.8137, 0.1823, 0.6687], ["O", 0.7192, 0.4045, 0.8391], ["O", 0.3344, 0.6522, 0.9605], ["O", 0.8222, 0.2228, 0.8427], ["Hf", 0.1918, 0.5195, 0.9352], ["O", 0.982, 0.6233, 0.8537], ["O", 0.9821, 0.3888, 0.7262], ["Hf", 0.3082, 0.829, 0.6892], ["O", 0.1721, 0.7319, 0.7244], ["O", 0.3187, 0.0201, 0.8287], ["Lu", 0.0119, 0.2356, 0.7536]]}, "definitions": "The barrier for holes is the channel's valence edge less the insulator's, and that for electrons is the insulator's conduction edge less the channel's. By our own rule, the glass's valence edge passes over one filled level for every 20 anions, which in oxides usually puts it 0.2 to 0.7 eV under the highest, and with nitrogen can put it further. Its conduction edge passes over up to as many empty levels that are spread over fewer than ten atoms.", "run_times": ["r²SCAN and HSE06 on the channel's crystal (4 atoms): 11 s on 16 vCPUs (Intel Xeon).", "melt, quench and vibrations of the glass with PET-MAD, 6 runs (100 atoms): 802 to 2,459 s each on 4 vCPUs (AMD EPYC, Intel Xeon).", "r²SCAN relaxation of the glass in the DFT code, 6 runs (100 atoms): 133 to 965 s each on 16 vCPUs (AMD EPYC, Intel Xeon).", "levels of the glass in the DFT code, once with HSE06 and twice with dielectric-dependent PBE0, 6 runs (100 atoms): 491 to 914 s each on 16 vCPUs (AMD EPYC).", "melt and quench of the insulator on the channel with PET-MAD, 10 runs (285 atoms): 1,176 to 3,725 s each on 16 vCPUs (AMD EPYC, Intel Xeon).", "r²SCAN relaxation of the stack in the DFT code, 10 runs (375 atoms): 430 to 641 s each on 16 vCPUs (AMD EPYC, Intel Xeon)."]}